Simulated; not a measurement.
{"title": "Br₂ breaking the Si–Si back bond of (*Si)₂SiF₂, on Si(100)-(2×1), with one F on each dimer atom (after 1 F₂)", "sort": "cleavage of a back bond", "process": "chemical etching, by neutral molecules or atoms in a vacuum, with no ions, light or solvent", "equation": "(*Si)₂SiF₂ + Br₂(g) → (*Si)SiBrF₂ + *SiBr", "notation": "A star marks an atom that is bound to the rest of the solid, a dot a dangling bond, and (g) one molecule or atom in the gas.", "surface": "Si(100)-(2×1), with one F on each dimer atom. The surface had already been through (*Si)₂(*SiF)SiF + F₂(g) → (*Si)₂SiF₂ + *SiF₂. Each earlier step gave the lowest such product that a search found, whatever its barrier.", "molecules": ["Br₂, bromine"], "series": [{"series": "A molecule breaks one of a surface atom's bonds (the proton's relay: none; the surface: Si(100)-(2×1), with one F on each dimer atom; the site: 1; the bond: to *Si (a back bond); the atom's end groups: F₂; the atom's bonds to the solid: 2; the earlier steps: 1 × F₂)", "what_changes": "the etchant", "here": "Br₂"}, {"series": "A molecule breaks one of a surface atom's bonds (the etchant: Br₂; the proton's relay: none; the atom's end groups: F₂; the atom's bonds to the solid: 2; the earlier steps: 1 × F₂; the kind of bond: one to the solid)", "what_changes": "the surface and its site", "here": "Si(100)-(2×1), with one F on each dimer atom; site 1; (*Si)₂SiF₂; bond to *Si (a back bond)"}, {"series": "A molecule breaks one of a surface atom's bonds (the etchant: Br₂; the proton's relay: none; the surface: Si(100)-(2×1), with one F on each dimer atom; the site: 1; the atom's end groups at first: F; the kind of bond: one to the solid; the earlier steps' gas: F₂)", "what_changes": "the number of earlier steps on that atom", "here": "1, (*Si)₂SiF₂, bond to *Si (a back bond)"}], "method": {"slab": "The slab was cut from the bulk crystal, with 7 atomic layers and an H-capped back. The lowest 2 layers and their H are held. For this record DFT relaxed all but the 32 held atoms of the slab's 82 (Si₅₆H₁₆F₁₀), in a periodic cell of 10.87 by 10.87 Å at 90° (1.18 nm²) that is 27.5 Å high. The cell's sides and the held atoms' places were set beforehand, with our DFT code, another plane-wave PAW code.", "dft": "Plane-wave PAW DFT in VASP 6.6.1, with a cutoff of 500 eV, a 2×2 mesh of k-points shifted from Γ by 0.5 and 0.5 of a step, Gaussian smearing of 0.01 eV and a dipole correction. Each gas is one molecule in a box, at the same cutoff. The PAW datasets are VASP's Br_GW, F_GW_new, H_GW and Si, whose projectors are applied in real space on slabs. Structures were converged on r²SCAN+rVV10's own forces, to 0.03 eV/Å unless a doubt says otherwise, by our optimiser, in which a learned potential only chooses the next point. A few later relaxations took BFGS steps instead. Each energy is then a single point from a fresh start, with its total moment held at a whole number. Where a closed shell on a slab had orbitals that polarise easily, or a narrow gap, a start with opposed moments was tried too, and a triplet if that won, if the gap was narrow or, in r²SCAN+rVV10, if one atom had filled and empty levels close together. A molecule with a small gap was tried at other total moments. Other methods began from r²SCAN+rVV10's moments, and on a slab kept an open shell's total. The lowest state is given, and that search can miss a lower one. The values in HSE06-D3(BJ), rev-vdW-DF2 and RPBE are such single points on r²SCAN+rVV10's structures, and not those methods' own minima or saddles. RPBE has no dispersion term, so can put a state that dispersion binds, as it does a large adsorbed molecule, far too high. Short launches in RPBE start each run, seed its spins, and print the charges of r²SCAN+rVV10's orbitals, which they then hold still. Their energies and forces, of which VASP can warn, aren't used. HSE06's exact exchange is on VASP's coarser grid (PRECFOCK = Fast), which by an estimate puts about 1% of such cases off by 0.02 to 0.05 eV, or over 10% of a small value.", "search": "Paths were searched with the potential PET-MAD (PET-MAD-S 1.6, learned from r²SCAN without spin), with D3(BJ) added. From 2 choices of reacting atoms it relaxed 98 poses with the bonds half made, tried to climb from 4 of them to saddles, and drove the bonds from 26 other starts, and found 5 paths, repeats included. 4 of the lowest paths were then tried in DFT. The record gives one that runs downhill from the gas if there is one, and otherwise the lowest, preferring those without side reactions. Each saddle has a negative curvature in DFT, and was followed down on both sides. A lower path, or another reaction altogether, may exist. Any barrier between the gas and the path's start wasn't searched for in DFT. Beside those counts, a second search from 24 new starts, with another learned potential, offered DFT two further paths. The path that is given came from it. Paths that begin after some other reaction were refused. That was so for 21 of the first search's tries, so another reaction may come first. The lowest product was also sought by a second search, from new starts.", "clusters": "A value “on a cluster” is the slab's in HSE06-D3(BJ), plus the named method's less HSE06-D3(BJ)'s on H12Br2F2Si6, which is cut from each structure around the reacting atoms, with H on its 12 cut bonds. A gas is its own cluster. Those runs are PySCF's, all-electron and scalar-relativistic (X2C), with density fitting and no counterpoise correction. The functionals are in x2c-TZVPPall with added diffuse functions, and the VV10 and rVV10 terms are evaluated on densities that were converged without them. Whatever the cluster leaves out, such as most of a molecule's binding by dispersion, stays the hybrid's. As a test of the cut, the change from r²SCAN+rVV10 to HSE06-D3(BJ) in the barrier differs by 0.01 eV between cluster and slab, or 2% of that value. In six steps of deposition, ωB97M-V's values on a cluster lay a mean 0.07 eV (6%) from its values on the whole slab in our DFT code, mostly binding more, and 0.19 eV (25%) for one adsorption.", "zero_point_terms": "They are harmonic, from the vibrations of 10 atoms at and around the reacting bonds, with all the others held. DFT's are from central differences of 0.03 Å, which soften the turning of an X–H, so that a free H₂'s or HF's reads up to about 200i cm⁻¹. "}, "known_errors": ["Where 17 saddles from the same search were set against experiments, mostly for small molecules on silicon and metals, r²SCAN+rVV10's energy from the gas was off by 0.38 eV on average (70% of their mean size), and too low in 16. Against seven measured activation energies of eliminations from silanes, halodisilanes and germanes in the gas, r²SCAN+rVV10 with zero-point terms was off by 0.18 eV on average (8%), and missed our mark on the changes between like reactions (0.28 eV off, or about 100% of their mean size). On those molecules ωB97M-V (7%) and CCSD(T) (5%) met our marks. The highest step of one atom's removal didn't predict the measured activation energies of eight whole etches of Si and SiO₂, and missed our mark. Three of those, all by halogens or their atoms, had a stage for which no path to a stable product was found, and the other five were off by 0.8 eV on average (about 80%). These checks, and any counts of repeated searches, are from calculations in our DFT code, another code. The quickest 26 of 28 steps that were searched afresh in both codes had the same sort of outcome, though in one a search found only a part of the path. Their r²SCAN+rVV10 barriers and other energies differed by a mean 0.018 eV (under 2%), and by at most 0.05 eV but for two reaction energies (0.13 and 0.28 eV), whose searches probably found different products. The other 2 weren't compared.", "In a random 44 steps with a whole barrier, a harder search from another seed moved that by a mean 0.04 eV (3%), and lowered no highest saddle by over 0.05 eV, but in two it found only a barrier 0.3 or 0.5 eV (5 or 48%) higher. Of eight with a partial or stray path, it lowered one by 1.05 eV (75% of those barriers' mean). Of 11 with no barrier, it gave a saddle in one. ", "Energies are electronic ones, extrapolated to no smearing, with no zero-point, thermal or entropy terms and no spin–orbit coupling. They hold for this slab and coverage, and the slab's size wasn't varied for this case.", "A surface that earlier steps prepared may not be in its lowest form. "], "doubts": ["In this step both of the molecule's halves form new bonds. A step in which one atom is taken and the rest escapes as a radical wasn't searched, and may be easier.", "Some of these results are doubtful; see the notes after them."], "reacting_bonds": {"mechanism_searched": "The reacting Si atom gains Br, and the Si atom from which it parts gains Br.", "site_and_mechanism": "directly", "bonds_to_form": ["Si49–Br83", "Si41–Br84"], "bonds_to_break": ["Br83–Br84", "Si49–Si41"]}, "outcome": "One saddle was found on the path.", "values": [{"quantity": "barrier", "definition": "The energy of the saddle less that of the path's start.", "eV": {"r²SCAN+rVV10": 0.64, "HSE06-D3(BJ)": 0.85, "rev-vdW-DF2": 0.52, "RPBE": 0.81, "ωB97M-V on a cluster": 1.3}, "agreement": "The slab's 3 methods with dispersion span 0.33 eV, or 52% of r²SCAN+rVV10's value.", "zero_point_term_to_add_eV": {"r²SCAN+rVV10": -0.01}}, {"quantity": "saddle's energy from the gas", "definition": "The energy of the saddle less that of the reactants apart. It's negative where the saddle lies below the gas's level.", "eV": {"r²SCAN+rVV10": 0.37, "HSE06-D3(BJ)": 0.57, "rev-vdW-DF2": 0.28, "RPBE": 1.0, "ωB97M-V on a cluster": 1.04}, "agreement": "The slab's 3 methods with dispersion agree on the sign, and span 0.29 eV, or 78% of r²SCAN+rVV10's value. RPBE, without dispersion, has the same sign as r²SCAN+rVV10.", "zero_point_term_to_add_eV": {"r²SCAN+rVV10": 0.0}}, {"quantity": "reverse barrier", "definition": "The energy of the saddle less that of the path's end.", "eV": {"r²SCAN+rVV10": 1.8, "HSE06-D3(BJ)": 2.01, "rev-vdW-DF2": 1.56, "RPBE": 1.01, "ωB97M-V on a cluster": 2.62}, "agreement": "The slab's 3 methods with dispersion span 0.45 eV, or 25% of r²SCAN+rVV10's value.", "zero_point_term_to_add_eV": {"r²SCAN+rVV10": -0.03}}, {"quantity": "largest rise", "definition": "Each method's own largest rise from one state to a later one, between the reactants and the products, among the states that it calculated. In r²SCAN+rVV10 it's from the path's start to the saddle.", "eV": {"r²SCAN+rVV10": 0.64, "HSE06-D3(BJ)": 0.85, "rev-vdW-DF2": 0.52, "RPBE": 1.0, "ωB97M-V on a cluster": 1.3}, "agreement": "The slab's 3 methods with dispersion span 0.33 eV, or 52% of r²SCAN+rVV10's value.", "zero_point_term_to_add_eV": {"r²SCAN+rVV10": -0.01}}, {"quantity": "adsorption energy", "definition": "The energy of the path's start less that of the reactants apart. It's negative where the gas binds, before it reacts. Only places near the reacting sites were searched.", "eV": {"r²SCAN+rVV10": -0.27, "HSE06-D3(BJ)": -0.28, "rev-vdW-DF2": -0.24, "RPBE": 0.19, "ωB97M-V on a cluster": -0.26}, "agreement": "The slab's 3 methods with dispersion agree on the sign, and span 0.04 eV, or 15% of r²SCAN+rVV10's value. RPBE, without dispersion, has the opposite sign to r²SCAN+rVV10.", "zero_point_term_to_add_eV": {"r²SCAN+rVV10": 0.01}}, {"quantity": "reaction energy", "definition": "The energy of the path's end less that of the reactants apart. It's negative where the step releases energy. The product is the minimum in which this path ends, and may not be the lowest.", "eV": {"r²SCAN+rVV10": -1.43, "HSE06-D3(BJ)": -1.45, "rev-vdW-DF2": -1.27, "RPBE": -0.01, "ωB97M-V on a cluster": -1.59}, "agreement": "The slab's 3 methods with dispersion agree on the sign, and span 0.18 eV, or 13% of r²SCAN+rVV10's value.", "zero_point_term_to_add_eV": {"r²SCAN+rVV10": 0.03}}, {"quantity": "reaction energy to the lowest product found", "definition": "The same equation's energy, to the lowest product found, which was built from another halogen's product of this step, and relaxed by DFT. No path to that product was calculated. This case's series take this value. Its route or site: directly. In it Si41 is bonded to Br84, Si50, Si37 and Si34; Si49 is bonded to F81, F73, Br83, Si48 and Br84; Br83 is bonded to Si49; Br84 is bonded to Si41 and Si49.", "eV": {"r²SCAN+rVV10": -1.82, "HSE06-D3(BJ)": -1.77, "rev-vdW-DF2": -1.57, "RPBE": -0.46}, "agreement": "The slab's 3 methods with dispersion agree on the sign, and span 0.25 eV, or 14% of r²SCAN+rVV10's value. RPBE, without dispersion, has the same sign as r²SCAN+rVV10."}], "rate_constants": {"about": "log₁₀ of rates in s⁻¹ over one saddle at one site, by harmonic transition-state theory. Each takes its method's energies, and r²SCAN+rVV10's quantum vibrations of the atoms that the zero-point terms cover, with those under 50 cm⁻¹ raised to that. The spread is that of the methods with dispersion. It isn't the whole error, since tunnelling, other paths, anharmonic motion and the other atoms' entropy are left out. None is given where a barrier is too low for the theory, or from a molecule that the method binds by under 3kT. They haven't been checked against measurements, and aren't rates of growth or etching.", "tables": [{"of": "From the gas over the saddle. It's for a free site and an ideal gas at 1 Torr, and holds while adsorbed molecules mostly desorb again. None is given where they would mostly fill the site.", "rates": [{"celsius": 25, "log10_per_second": {"r²SCAN+rVV10": -5.1, "HSE06-D3(BJ)": -8.5, "rev-vdW-DF2": -3.7, "RPBE": -15.8, "ωB97M-V on a cluster": -16.4}, "spread_in_decades": 12.7}, {"celsius": 250, "log10_per_second": {"r²SCAN+rVV10": -2.1, "HSE06-D3(BJ)": -4.0, "rev-vdW-DF2": -1.3, "RPBE": -8.2, "ωB97M-V on a cluster": -8.5}, "spread_in_decades": 7.2}, {"celsius": 600, "log10_per_second": {"r²SCAN+rVV10": -0.4, "HSE06-D3(BJ)": -1.5, "rev-vdW-DF2": 0.1, "RPBE": -4.0, "ωB97M-V on a cluster": -4.2}, "spread_in_decades": 4.3}]}, {"of": "From the path's start over the saddle. The molecule can desorb instead, so this doesn't rank gases by how readily they react.", "rates": [{"celsius": 25, "log10_per_second": {"r²SCAN+rVV10": 1.4, "HSE06-D3(BJ)": -2.2, "rev-vdW-DF2": 3.3, "RPBE": null, "ωB97M-V on a cluster": -9.8}, "spread_in_decades": 13.1}, {"celsius": 250, "log10_per_second": {"r²SCAN+rVV10": 5.9, "HSE06-D3(BJ)": 3.9, "rev-vdW-DF2": 7.0, "RPBE": null, "ωB97M-V on a cluster": -0.5}, "spread_in_decades": 7.5}, {"celsius": 600, "log10_per_second": {"r²SCAN+rVV10": 8.4, "HSE06-D3(BJ)": 7.2, "rev-vdW-DF2": 9.0, "RPBE": null, "ωB97M-V on a cluster": 4.6}, "spread_in_decades": 4.4}]}, {"of": "Backwards from the path's end over the saddle.", "rates": [{"celsius": 25, "log10_per_second": {"r²SCAN+rVV10": -17.2, "HSE06-D3(BJ)": -20.8, "rev-vdW-DF2": -13.1, "RPBE": -3.8, "ωB97M-V on a cluster": -31.1}, "spread_in_decades": 18.0}, {"celsius": 250, "log10_per_second": {"r²SCAN+rVV10": -4.2, "HSE06-D3(BJ)": -6.2, "rev-vdW-DF2": -1.8, "RPBE": 3.5, "ωB97M-V on a cluster": -12.1}, "spread_in_decades": 10.3}, {"celsius": 600, "log10_per_second": {"r²SCAN+rVV10": 2.7, "HSE06-D3(BJ)": 1.5, "rev-vdW-DF2": 4.2, "RPBE": 7.3, "ωB97M-V on a cluster": -2.0}, "spread_in_decades": 6.2}]}]}, "states": {"about": "All of these are r²SCAN+rVV10's, unless a key names another method. An atom's number is its place in the cell, and a bonded neighbour is any atom within about 1.3 times the sum of the covalent radii, which at a saddle can be a mere contact. Energies count from the surface before the step, with any arriving gas far away. An imaginary wavenumber is from DFT's curvature along a direction that the optimiser's model gave, so its size is roughly a lower limit. A slab's gap and edges are those of the whole thin slab at its k-points, surface states and underside included, so they aren't the material's own. Those points omit Γ, so they can overstate even the slab's gap, and serve only to compare states. Where a molecule has no bound empty level, its LUMO is a state of its box. The dipole is the whole cell's, and is positive where its positive end is on top. Bader's charges are left out where their basins were doubtful, and on a slab with covalent bonds between like atoms, where their signs can mislead. Hirshfeld's are on another scale, and are usually several times smaller. ", "in_order": [{"state": "the surface before the step", "is": "a minimum", "lengths_Å": {"Si49–Si41": 2.35}, "bonded_neighbours_Å": {"Si41": "Si49 2.35, Si37 2.35, Si50 2.36, Si34 2.37", "Si49": "F81 1.58, F73 1.60, Si48 2.35, Si41 2.35"}, "hirshfeld_charges_e": {"Si41": -0.02, "Si49": 0.34}, "gap_eV": {"r²SCAN+rVV10": 1.45, "HSE06-D3(BJ)": 1.91}, "band_edges_from_the_vacuum_eV": {"r²SCAN+rVV10": {"highest_filled": -6.76, "lowest_empty": -5.31}, "HSE06-D3(BJ)": {"highest_filled": -7.13, "lowest_empty": -5.22}}, "dipole_e_Å": -1.03}, {"state": "the arriving gas", "is": "a molecule of Br₂", "lengths_Å": {"Br83–Br84": 2.29}, "bonded_neighbours_Å": {"Br83": "Br84 2.29", "Br84": "Br83 2.29"}, "hirshfeld_charges_e": {"Br83": 0.0, "Br84": 0.0}, "homo_lumo_gap_eV": {"r²SCAN+rVV10": 2.64, "HSE06-D3(BJ)": 3.7}}, {"state": "the path's start", "is": "a minimum", "energy_eV": -0.27, "lengths_Å": {"Si49–Br83": 4.41, "Si41–Br84": 4.4, "Br83–Br84": 2.29, "Si49–Si41": 2.35}, "bonded_neighbours_Å": {"Si41": "Si49 2.35, Si50 2.36, Si37 2.36, Si34 2.37", "Si49": "F81 1.58, F73 1.60, Si48 2.34, Si41 2.35", "Br83": "Br84 2.29", "Br84": "Br83 2.29"}, "hirshfeld_charges_e": {"Si41": -0.02, "Si49": 0.32, "Br83": 0.02, "Br84": 0.03}, "gap_eV": {"r²SCAN+rVV10": 1.44, "HSE06-D3(BJ)": 1.91}, "dipole_e_Å": -0.99}, {"state": "the saddle", "is": "a saddle", "energy_eV": 0.37, "lengths_Å": {"Si49–Br83": 4.35, "Si41–Br84": 2.76, "Br83–Br84": 2.51, "Si49–Si41": 2.92}, "angles_deg": {"Br84–Br83–Si49": 26, "Si41–Si49–Br83": 90, "Br83–Br84–Si41": 165, "Si49–Si41–Br84": 49}, "bonded_neighbours_Å": {"Si41": "Si50 2.38, Si34 2.38, Si37 2.40, Si49 2.92, Br84 2.76", "Si49": "F81 1.58, F73 1.61, Si48 2.34, Si41 2.92, Br84 2.37", "Br83": "Br84 2.51", "Br84": "Si49 2.37, Si41 2.76, Br83 2.51"}, "hirshfeld_charges_e": {"Si41": 0.0, "Si49": 0.33, "Br83": -0.12, "Br84": 0.15}, "gap_eV": {"r²SCAN+rVV10": 1.24, "HSE06-D3(BJ)": 1.66}, "dipole_e_Å": -1.21}, {"state": "the path's end", "is": "a minimum", "energy_eV": -1.43, "lengths_Å": {"Si49–Br83": 2.23, "Si41–Br84": 2.31, "Br83–Br84": 3.23, "Si49–Si41": 4.14}, "bonded_neighbours_Å": {"Si41": "Br84 2.31, Si50 2.32, Si37 2.32, Si34 2.39", "Si49": "F81 1.58, F73 1.60, Br83 2.23, Br84 2.90, Si48 2.38", "Br83": "Si49 2.23", "Br84": "Si41 2.31, Si49 2.90"}, "hirshfeld_charges_e": {"Si41": 0.06, "Si49": 0.35, "Br83": -0.01, "Br84": 0.05}, "gap_eV": {"r²SCAN+rVV10": 1.58, "HSE06-D3(BJ)": 2.03}, "dipole_e_Å": -1.04, "other_bonds_since_the_reactants": "Si49–Br84 formed"}]}, "structures": {"about": "Positions in Å of the reacting groups and the atoms that hold them, with the vacuum along +z. The minima and saddles are r²SCAN+rVV10's. The slab is periodic in its plane, so two bonded atoms may be printed a cell apart.", "the path's start": "Si34 2.73 8.17 12.45; Si37 5.40 5.42 12.31; Si41 4.13 6.78 13.77; Si48 1.37 4.00 13.69; Si49 2.55 5.54 14.99; Si50 5.97 7.68 14.93; F73 1.43 6.60 15.43; F81 3.08 4.89 16.34; Br83 1.41 7.00 18.99; Br84 3.27 7.82 17.95", "the saddle": "Si34 2.74 8.16 12.48; Si37 5.34 5.40 12.38; Si41 4.09 6.80 13.89; Si48 1.36 4.00 13.61; Si49 2.10 5.31 15.41; Si50 6.04 7.68 14.91; F73 0.61 5.76 15.82; F81 2.61 4.28 16.50; Br83 2.43 8.19 18.65; Br84 3.04 7.24 16.40", "the path's end": "Si34 2.67 8.10 12.51; Si37 5.52 5.40 12.20; Si41 4.33 6.80 13.62; Si48 1.22 4.07 13.85; Si49 1.30 5.20 15.94; Si50 6.03 7.76 14.88; F73 -0.27 5.30 16.20; F81 1.87 4.23 17.05; Br83 2.01 7.24 16.49; Br84 4.10 5.14 15.22"}, "notes_on_the_results": {"doubts": ["Another proposed path, which might be lower, came to nothing in DFT. A fragment took another site first."]}, "run_times": ["search for the lowest product with the learned potential PET-MAD and D3(BJ), 2 runs (82 to 84 atoms): 148 to 225 s each on 16 vCPUs (AMD EPYC, Intel Xeon).", "relaxations with the learned potential PET-MAD and D3(BJ) (82 atoms): 197 s on 8 vCPUs (AMD EPYC).", "search for the step's paths with the learned potential PET-MAD and D3(BJ) (84 atoms): 4,584 s on 16 vCPUs (AMD EPYC).", "starts for a second search with the learned potential PET-MAD and D3(BJ) (84 atoms): 280 s on 8 vCPUs (AMD EPYC).", "searches for saddles and their ends with a learned potential, and not DFT (84 atoms): 176 s on one shared H100.", "single points on a second search's paths with the learned potential PET-MAD and D3(BJ) (84 atoms): 35 s on 4 vCPUs (AMD EPYC).", "first guesses at the step's saddles with the learned potential PET-MAD and D3(BJ) (84 atoms): 160 s on 16 vCPUs (AMD EPYC).", "relaxations with a learned potential, and not DFT (84 atoms): 54 s on one shared H100.", "checks of the proposed structures with the learned potential PET-MAD and D3(BJ) (84 atoms): 17 s on 8 vCPUs (AMD EPYC).", "single points of a molecule or a capped cluster in HSE06-D3(BJ), ωB97M-V, r²SCAN+rVV10, in a triple-zeta basis, in PySCF, 2 runs (2 to 20 atoms): 13 to 133 s each on 8 vCPUs (AMD EPYC, Intel Xeon).", "single points of a molecule or a capped cluster in HSE06-D3(BJ), ωB97M-V, r²SCAN+rVV10, in a triple-zeta basis, in PySCF, 3 runs (22 atoms): 170 to 206 s each on 16 vCPUs (AMD EPYC, Intel Xeon)."]}